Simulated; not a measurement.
{"formula": "Ag7Zn3Al2", "space_group": "P-1", "property": "orbital make-up of the electronic states", "method": {"name": "r²SCAN, with Löwdin's projections of the states", "program": "our DFT code", "known_error": "In our tests on 61 crystals, our DFT code and VASP agreed within 0.05 eV on a centre and 1 point on a share nine times in ten, but another choice of orbitals often changes a share by 10 to 60% of itself, and typically moves a centre by 0.1 eV, or by 0.3 for an early metal's d and 0.7 for a metal's p."}, "notes": ["Our DFT code projects the states on free atoms' orbitals, made orthogonal by Löwdin's method, and our own script averages over energy, so counts and shares are approximate.", "A shell's centre is the mean energy of the middle 80% of its filled states, over all its element's atoms, and its marks are the means around their 10% and 90% points. Its count includes its share of the bonds, so a formally empty shell has one too.", "In our tests against measurement (in arXiv:1505.05245 and arXiv:2007.11150), r²SCAN put the d states of Zn and Cd 1.6 to 3.2 eV too high.", "Energies are from the Fermi level, and states are counted down to −12 eV, or −17 for Zn 3d and Al 3p. A shell may have gaps between its marks, so its centre is a mean and needn't be a level. Weight in a distant band can pull a mark far out, and the centre too.", "Densities of states are of both spins, and are converged to about 5%, except beside narrow peaks and in dips. Those at the Fermi level are averaged over about 0.1 eV, so beside a steep edge they take in its tail."], "caution": "Some of these results are doubtful; see the notes after them.", "structure": {"cell": {"a": 4.591, "b": 5.01, "c": 9.427, "alpha": 84.95, "beta": 77.57, "gamma": 70.7}, "sites": [["Ag", "1a", 0, 0, 0], ["Ag", "2i", 0.0964, 0.4942, 0.8436], ["Ag", "2i", 0.3039, 0.2988, 0.5389], ["Ag", "2i", 0.482, 0.0988, 0.2274], ["Zn", "1e", 0.5, 0.5, 0], ["Zn", "2i", 0.0954, 0.8411, 0.6108], ["Al", "2i", 0.2829, 0.6516, 0.292]], "relaxed_in": "r²SCAN", "starting_structure": "a calculated one from the Alexandria database"}, "values": {"filled_shells": {"Ag 4d": {"electrons_per_atom": 9.8, "centre_eV": -5.29, "lower_mark_eV": -6.6, "upper_mark_eV": -4.0}, "Zn 3d": {"electrons_per_atom": 10.0, "centre_eV": -7.83, "lower_mark_eV": -8.2, "upper_mark_eV": -7.0}, "Al 3p": {"electrons_per_atom": 3.0, "centre_eV": -3.5, "lower_mark_eV": -7.3, "upper_mark_eV": -0.6}}, "states_at_the_fermi_level_per_eV_per_atom": 0.24, "mean_states_per_eV_per_atom_in_ranges_from_the_fermi_level": {"−1.5 to 0 eV": 0.28, "−0.3 to 0 eV": 0.27, "0 to 0.3 eV": 0.23, "0 to 1.5 eV": 0.22}, "shares_at_the_fermi_level_percent": {"Al 3p": 28, "Ag 4d": 10, "Zn 3d": 1, "the rest": 62}, "states_at_the_fermi_level_per_eV_per_atom_of_its_element": {"Ag 4d": 0.04, "Zn 3d": 0.006, "Al 3p": 0.41}}, "ground_state": {"method": "r²SCAN", "program": "our DFT code", "energy_above_hull_meV_per_atom": 67, "magnetic_order": "none"}, "notes_on_the_results": {"notes": ["Within 1.5 eV of the Fermi level the density of states, per eV and atom and averaged over about 0.1 eV, is highest (0.30) at −0.95 eV. Within 1.5 eV of the Fermi level it is lowest (0.21) at +1.05 eV.", "The rest of the states lies in shells that aren't named, such as most elements' outer s, or in no orbital, as between the atoms. At the Fermi level it is so large that the named shells are a poor description. Most metals' empty p shells aren't projected on, so their neighbours' counts and shares take in part of that weight.", "The remaining notes are on the crystal's structure and ground state.", "Started from a learned potential's guess instead, DFT relaxes the crystal into another form, with space group C2/m and 16.05 Å³ per atom, which is 30 meV per atom lower, and which the energy above the hull doesn't count."]}, "run_times": {"this_property": ["Our DFT code, r²SCAN single point with density of states (12 atoms, 288 k-points, 1,568-point k-mesh for the density of states): 2.8 min on 16 vCPUs (Intel Xeon)."]}}